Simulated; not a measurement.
{"formula": "ZrTi4Rh", "space_group": "C2/m", "property": "orbital make-up of the electronic states", "method": {"name": "r²SCAN, with Löwdin's projections of the states", "program": "our DFT code", "known_error": "In our tests on 61 crystals, our DFT code and VASP agreed within 0.05 eV on a centre and 1 point on a share nine times in ten, but another choice of orbitals often changes a share by 10 to 60% of itself, and typically moves a centre by 0.1 eV, or by 0.3 for an early metal's d and 0.7 for a metal's p."}, "notes": ["Our DFT code projects the states on free atoms' orbitals, made orthogonal by Löwdin's method, and our own script averages over energy, so counts and shares are approximate.", "A shell's centre is the mean energy of the middle 80% of its filled states, over all its element's atoms, and its marks are the means around their 10% and 90% points. Its count includes its share of the bonds, so a formally empty shell has one too.", "Energies are from the Fermi level, and states are counted down to −12 eV, or −17 for Zr 4d and Ti 3d. A shell may have gaps between its marks, so its centre is a mean and needn't be a level. Weight in a distant band can pull a mark far out, and the centre too.", "Densities of states are of both spins, and are converged to about 5%, except beside narrow peaks and in dips. Those at the Fermi level are averaged over about 0.1 eV, so beside a steep edge they take in its tail.", "The rest of the states lies in shells that aren't named, such as most elements' outer s, or in no orbital, as between the atoms. Most metals' empty p shells aren't projected on, so their neighbours' counts and shares take in part of that weight."], "caution": "The crystal's structure or ground state is in some doubt; see the notes after the results.", "structure": {"cell": {"a": 9.755, "b": 4.573, "c": 5.539, "beta": 122.79}, "sites": [["Zr", "2a", 0, 0, 0], ["Ti", "4i", 0.3004, 0, 0.6612], ["Ti", "4i", 0.3435, 0, 0.1862], ["Rh", "2c", 0, 0, 0.5]], "relaxed_in": "r²SCAN", "starting_structure": "a calculated one from the Alexandria database"}, "values": {"filled_shells": {"Zr 4d": {"electrons_per_atom": 3.2, "centre_eV": -1.91, "lower_mark_eV": -3.9, "upper_mark_eV": -0.5}, "Ti 3d": {"electrons_per_atom": 2.9, "centre_eV": -1.41, "lower_mark_eV": -3.4, "upper_mark_eV": -0.3}, "Rh 4d": {"electrons_per_atom": 8.3, "centre_eV": -3.5, "lower_mark_eV": -4.0, "upper_mark_eV": -2.3}}, "states_at_the_fermi_level_per_eV_per_atom": 0.86, "mean_states_per_eV_per_atom_in_ranges_from_the_fermi_level": {"−1.5 to 0 eV": 1.09, "−0.3 to 0 eV": 0.92, "0 to 0.3 eV": 0.94, "0 to 1.5 eV": 1.36}, "shares_at_the_fermi_level_percent": {"Ti 3d": 70, "Zr 4d": 10, "Rh 4d": 4, "the rest": 16}, "states_at_the_fermi_level_per_eV_per_atom_of_its_element": {"Zr 4d": 0.54, "Ti 3d": 0.9, "Rh 4d": 0.19}}, "ground_state": {"method": "r²SCAN", "program": "our DFT code", "energy_above_hull_meV_per_atom": 67, "magnetic_order": "antiferromagnetic", "kind_of_order_is_decided_in_this_method": false}, "notes_on_the_results": {"notes": ["Within 1.5 eV of the Fermi level the density of states, per eV and atom and averaged over about 0.1 eV, is highest (1.78) at +0.65 eV. Within 1.5 eV of the Fermi level it is lowest (0.86) at the Fermi level.", "The remaining notes are on the crystal's structure and ground state.", "The magnetic order is undecided, since the lowest states are too close to rank with confidence. DFT often gives a metal weak moments that the real one lacks, so this one's may not be real."]}, "run_times": {"this_property": ["Our DFT code, r²SCAN single point with density of states (6 atoms, 10×10×10 k-mesh, 19×19×19 k-mesh for the density of states, spin-polarised): 3.6 min on 16 vCPUs (AMD EPYC)."]}}